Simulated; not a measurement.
{"series": "H in the O vacancy → the vacancy + H on a nearby anion, in a cell of charge +1, at the vacancy that O114 leaves in a stack of amorphous HfO₂ on amorphous SiO₂, and in stacks of the same bonding, by the share of Zr among Hf and Zr", "what_changes": "the share of Zr among Hf and Zr", "about": "These values are gathered from the members' own records, and the series may have further members that aren't given here. A pair of members is compared in the methods that have both. The methods disagree on it if two put it in opposite orders, each by more than any stated margin, and it's otherwise too close to tell if one is within that margin. Signs are counted likewise. A percentage is null where the mean size is within the margin. Agreement between methods doesn't show that they're right.", "quantities": [{"quantity": "the barrier from the start, in eV", "methods_and_checks": ["Plane-wave PAW DFT, with waves that fade out about a cutoff of 510 eV and end at 561, the one k-point (¼, ¼, ¼) and 0.01 eV of Gaussian smearing. A learned potential proposed each route, and r²SCAN and HSE06 each relaxed its ends and its elastic band, unless a member's note says otherwise. The other hybrids are single points on HSE06's path, and the other functionals on r²SCAN's. Each member has its own lowest route, so the partner atoms can differ, as well as what the series changes. A route has a start and an end. Each is this route's own local minimum, with the reactants or the products side by side, and their lowest form can lie well under it. Against 10 measured activation energies of H₂'s reaction with dangling bonds and of the H's loss, with zero-point terms, HSE06 was 0.35 eV off on average (16% of their size). That missed our marks, but beat predicting no change between like cases. The others' mean misses were: HISS 0.36 eV (17%), r²SCAN 0.39 eV (18%). At the Si and Ge of a channel, its barriers counted from H₂ in the gas were on average 0.33 eV too low (21%), and its energies to free an H atom 0.48 eV too high (18%). Some of the measured barriers count from H₂ dissolved in the oxide, which could move that first error by 0.1 eV (6%) either way. Those are all in Si, SiGe, SiC or SiO₂, and no other material's, passivant's or step's energy was checked."], "members": [{"member": "0%: a vacancy of O, with amorphous HfO₂", "note": "In r²SCAN another route's end, with the products placed otherwise, lies 0.21 eV under this one's, so the barrier from there is that much higher. The two paths differ in whether Hf9–O204 changes, so some of the functionals' spread may come from that.", "HSE06": 2.86, "HISS": 3.09, "r²SCAN": 2.89}, {"member": "50%: a vacancy of O, with amorphous Hf₀.₅Zr₀.₅O₂", "note": "In r²SCAN another route's end, with the products placed otherwise, lies 0.22 eV under this one's, so the barrier from there is that much higher.", "HSE06": 2.82, "HISS": 3.05, "r²SCAN": 2.83}, {"member": "100%: a vacancy of O, with amorphous ZrO₂", "note": "In r²SCAN another route's end, with the products placed otherwise, lies 0.24 eV under this one's, so the barrier from there is that much higher.", "HSE06": 2.77, "HISS": 3.01, "r²SCAN": 2.76}], "agreement": {"margin": 0.05, "all methods": {"on_each_member's_sign": {"agree": 3, "disagree": 0}, "on_each_pair's_order": {"agree": 1, "disagree": 0, "too_close_to_tell": 2}}, "HISS against HSE06": {"on_each_member's_sign": {"agree": 3, "disagree": 0}, "on_each_pair's_order": {"agree": 1, "disagree": 0, "too_close_to_tell": 2}, "mean_difference": 0.233, "mean_absolute_difference_as_percent_of_the_mean_size": 8.3, "mean_absolute_difference_in_changes_between_members_as_percent_of_their_mean_size": 11.1}, "r²SCAN against HSE06": {"on_each_member's_sign": {"agree": 3, "disagree": 0}, "on_each_pair's_order": {"agree": 1, "disagree": 0, "too_close_to_tell": 2}, "mean_difference": 0.01, "mean_absolute_difference_as_percent_of_the_mean_size": 0.6, "mean_absolute_difference_in_changes_between_members_as_percent_of_their_mean_size": 44.4}}}, {"quantity": "the reverse barrier, in eV", "methods_and_checks": ["Plane-wave PAW DFT, with waves that fade out about a cutoff of 510 eV and end at 561, the one k-point (¼, ¼, ¼) and 0.01 eV of Gaussian smearing. A learned potential proposed each route, and r²SCAN and HSE06 each relaxed its ends and its elastic band, unless a member's note says otherwise. The other hybrids are single points on HSE06's path, and the other functionals on r²SCAN's. Each member has its own lowest route, so the partner atoms can differ, as well as what the series changes. A route has a start and an end. Each is this route's own local minimum, with the reactants or the products side by side, and their lowest form can lie well under it. Against 10 measured activation energies of H₂'s reaction with dangling bonds and of the H's loss, with zero-point terms, HSE06 was 0.35 eV off on average (16% of their size). That missed our marks, but beat predicting no change between like cases. The others' mean misses were: HISS 0.36 eV (17%), r²SCAN 0.39 eV (18%). At the Si and Ge of a channel, its barriers counted from H₂ in the gas were on average 0.33 eV too low (21%), and its energies to free an H atom 0.48 eV too high (18%). Some of the measured barriers count from H₂ dissolved in the oxide, which could move that first error by 0.1 eV (6%) either way. Those are all in Si, SiGe, SiC or SiO₂, and no other material's, passivant's or step's energy was checked."], "members": [{"member": "0%: a vacancy of O, with amorphous HfO₂", "note": "In r²SCAN another route's end, with the products placed otherwise, lies 0.21 eV under this one's, so the barrier from there is that much higher. The two paths differ in whether Hf9–O204 changes, so some of the functionals' spread may come from that.", "HSE06": 0.41, "HISS": 0.55, "r²SCAN": 0.3}, {"member": "50%: a vacancy of O, with amorphous Hf₀.₅Zr₀.₅O₂", "note": "In r²SCAN another route's end, with the products placed otherwise, lies 0.22 eV under this one's, so the barrier from there is that much higher.", "HSE06": 0.45, "HISS": 0.58, "r²SCAN": 0.35}, {"member": "100%: a vacancy of O, with amorphous ZrO₂", "note": "In r²SCAN another route's end, with the products placed otherwise, lies 0.24 eV under this one's, so the barrier from there is that much higher.", "HSE06": 0.45, "HISS": 0.59, "r²SCAN": 0.34}], "agreement": {"margin": 0.05, "all methods": {"on_each_member's_sign": {"agree": 3, "disagree": 0}, "on_each_pair's_order": {"agree": 0, "disagree": 0, "too_close_to_tell": 3}}, "HISS against HSE06": {"on_each_member's_sign": {"agree": 3, "disagree": 0}, "on_each_pair's_order": {"agree": 0, "disagree": 0, "too_close_to_tell": 3}, "mean_difference": 0.137, "mean_absolute_difference_as_percent_of_the_mean_size": 31.3, "mean_absolute_difference_in_changes_between_members_as_percent_of_their_mean_size": null}, "r²SCAN against HSE06": {"on_each_member's_sign": {"agree": 3, "disagree": 0}, "on_each_pair's_order": {"agree": 0, "disagree": 0, "too_close_to_tell": 3}, "mean_difference": -0.107, "mean_absolute_difference_as_percent_of_the_mean_size": 24.4, "mean_absolute_difference_in_changes_between_members_as_percent_of_their_mean_size": null}}}, {"quantity": "the reaction energy, in eV", "methods_and_checks": ["Plane-wave PAW DFT, with waves that fade out about a cutoff of 510 eV and end at 561, the one k-point (¼, ¼, ¼) and 0.01 eV of Gaussian smearing. A learned potential proposed each route, and r²SCAN and HSE06 each relaxed its ends and its elastic band, unless a member's note says otherwise. The other hybrids are single points on HSE06's path, and the other functionals on r²SCAN's. Each member has its own lowest route, so the partner atoms can differ, as well as what the series changes. A route has a start and an end. Each is this route's own local minimum, with the reactants or the products side by side, and their lowest form can lie well under it. Against 10 measured activation energies of H₂'s reaction with dangling bonds and of the H's loss, with zero-point terms, HSE06 was 0.35 eV off on average (16% of their size). That missed our marks, but beat predicting no change between like cases. The others' mean misses were: HISS 0.36 eV (17%), r²SCAN 0.39 eV (18%). At the Si and Ge of a channel, its barriers counted from H₂ in the gas were on average 0.33 eV too low (21%), and its energies to free an H atom 0.48 eV too high (18%). Some of the measured barriers count from H₂ dissolved in the oxide, which could move that first error by 0.1 eV (6%) either way. Those are all in Si, SiGe, SiC or SiO₂, and no other material's, passivant's or step's energy was checked."], "members": [{"member": "0%: a vacancy of O, with amorphous HfO₂", "note": "In r²SCAN another route's end, with the products placed otherwise, lies 0.21 eV under this one's, so the barrier from there is that much higher. The two paths differ in whether Hf9–O204 changes, so some of the functionals' spread may come from that.", "HSE06": 2.45, "HISS": 2.54, "r²SCAN": 2.59}, {"member": "50%: a vacancy of O, with amorphous Hf₀.₅Zr₀.₅O₂", "note": "In r²SCAN another route's end, with the products placed otherwise, lies 0.22 eV under this one's, so the barrier from there is that much higher.", "HSE06": 2.36, "HISS": 2.47, "r²SCAN": 2.48}, {"member": "100%: a vacancy of O, with amorphous ZrO₂", "note": "In r²SCAN another route's end, with the products placed otherwise, lies 0.24 eV under this one's, so the barrier from there is that much higher.", "HSE06": 2.32, "HISS": 2.42, "r²SCAN": 2.41}], "agreement": {"margin": 0.05, "all methods": {"on_each_member's_sign": {"agree": 3, "disagree": 0}, "on_each_pair's_order": {"agree": 2, "disagree": 0, "too_close_to_tell": 1}}, "HISS against HSE06": {"on_each_member's_sign": {"agree": 3, "disagree": 0}, "on_each_pair's_order": {"agree": 2, "disagree": 0, "too_close_to_tell": 1}, "mean_difference": 0.1, "mean_absolute_difference_as_percent_of_the_mean_size": 4.2, "mean_absolute_difference_in_changes_between_members_as_percent_of_their_mean_size": 15.4}, "r²SCAN against HSE06": {"on_each_member's_sign": {"agree": 3, "disagree": 0}, "on_each_pair's_order": {"agree": 2, "disagree": 0, "too_close_to_tell": 1}, "mean_difference": 0.117, "mean_absolute_difference_as_percent_of_the_mean_size": 4.9, "mean_absolute_difference_in_changes_between_members_as_percent_of_their_mean_size": 38.5}}}]}